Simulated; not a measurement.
{"formula": "MgUF6", "space_group": "Fm-3m", "property": "refractive index and optical absorption", "method": {"name": "r²SCAN+U by independent particles, moved to HSE06's gap, without excitons, local fields, phonons or spin–orbit coupling", "program": "dft", "known_error": "We have no test on magnets, and in our tests on 54 other crystals with direct gaps over 1.2 eV, it missed the refractive index measured below the gap by 3% on average."}, "notes": ["In a magnet one shift for all transitions is crude, and those within an ion's own shell, which colour many such crystals, are missing. Its magnetic order, with its orbitals, has less symmetry than the given structure, and so adds to any difference between polarisations. Domains, or warmth, would average that part out. With uranium, spin–orbit coupling could lower the edge by anything from almost nothing to about 1.2 eV, and no value from this spectrum is corrected for that. If p, d or f levels of uranium form a band edge, spin–orbit coupling mixes them, which can brighten a weak or forbidden transition, though not one that parity forbids, and can shrink the spread between polarisations. r²SCAN+U misplaces the f levels of uranium, so the transitions from or to them are unreliable.", "Spin–orbit coupling, which is left out, splits a partly filled f shell, and may change the gap and this spectrum markedly.", "The onsets share the error of HSE06's gap. We have no test on such magnets, and in our tests on four magnetic dioxides of actinides HSE06 missed the measured gap by 0.3 eV on average.", "The remaining notes are on the crystal's structure and ground state.", "The ground state's moments on uranium are the spins alone, without the orbital moments that spin–orbit coupling brings. The real moments on uranium, and their order, may be quite different, or they may vanish.", "An order of f orbitals can distort a crystal far more here than it really does.", "In our tests on UO₂, CeO₂ and CeF₃, the gap in r²SCAN+U was about 1 to 3 eV too narrow (against the measured gaps in Chen and Kaltsoyannis, J. Phys. Chem. C 126, 11426, 2022; Lukens et al., Chemical Science, 2023; and Itoh et al., Journal of Luminescence, 2009).", "With spin–orbit coupling a gap in r²SCAN+U is usually too narrow, so it needn't be nearer the real one than the gap without.", "r²SCAN+U can choose the wrong magnetic order, or give one to a crystal that really has none."], "caution": "The crystal's structure or ground state is in some doubt; see the notes after the results.", "structure": {"cell": {"a": 8.339}, "sites": [["Mg", "4a", 0, 0, 0], ["U", "4b", 0.5, 0.5, 0.5], ["F", "24e", 0.2377, 0, 0]], "relaxed_in": "r²SCAN+U (U = 1 eV on uranium)", "starting_structure": "a calculated one from the Alexandria database"}, "values": {"refractive_index_at_long_wavelengths": 1.41, "electronic_permittivity": 2.0, "refractive_index_at_589_nm": 1.42, "abbe_number": 68, "onset_of_direct_absorption_at_1_per_μm_eV": 6.81, "onset_above_band_gap_eV": 3.2, "onset_of_direct_absorption_at_10_per_μm_eV": 6.96, "direct_absorption_at_589_nm_per_μm": 0, "efficiency_of_an_ideal_solar_cell_0.5_μm_thick_by_direct_absorption_percent": 0.1}, "ground_state": {"method": "r²SCAN+U", "program": "dft", "energy_above_hull_meV_per_atom": 53, "magnetic_order": "ferromagnetic", "kind_of_order_is_decided_in_this_method": false}, "notes_on_the_results": {"notes": ["Every transition is moved up by 1.41 eV, which makes the least direct gap 3.61 eV, as in HSE06. That is also its band gap.", "The transition across r²SCAN+U's least direct gap, at L, is forbidden or nearly so: its Kane energy 2|p|²/m is under 0.01 eV. No transition at that point up to 3.0 eV higher has a mean Kane energy of 1 eV.", "Direct absorption that is under 1 per μm, but can still matter in a thick piece, begins at the least direct gap of 3.61 eV.", "Some polarisation reaches 1 per μm at 6.80 eV, and at 6.90 eV all of them do, a spread of 0.09 eV.", "Up to 11 eV, the mean ε₂, smoothed by 0.1 eV, has peaks of 0.94 at 7.2 eV, 0.62 at 8.3 eV and 0.64 at 9.1 eV.", "The remaining notes are on the crystal's structure and ground state.", "The magnetic order is undecided, since the lowest states are too close to rank with confidence.", "The gap depends on the order: in r²SCAN+U and on the same k-points, another state, with opposed spins and no net moment, has a gap that is 0.05 eV wider.", "An order of the f orbitals strains the crystal by up to 1.6% and shifts atoms by up to 0.02 Å, which is averaged out in the structure that is given."]}, "run_times": {"this_property": ["HSE06 single point, 2 runs (8 atoms, 4×4×4 k-mesh, spin-polarised): 16 to 57 s each on 16 vCPUs.", "PBEsol+U single point, 2 runs (8 atoms, 16 k-points, spin-polarised): 5 s each on 4 vCPUs (Intel Xeon).", "PBEsol+U search for the lowest filling of the orbitals (8 atoms, 16 k-points, spin-polarised, light settings): 14 s on 4 vCPUs (Intel Xeon).", "r²SCAN+U single point with independent-particle optics, 2 runs (8 atoms, 400 k-points, spin-polarised): 49 s (1 k-point for the optics, 25 empty bands) and 6.1 min (42 empty bands, k·p interpolation between the k-points) on 4 vCPUs (Intel Xeon).", "Together these used 49 vCPU-minutes."]}}